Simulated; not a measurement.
{"material": "monolayer SnS₂ on Cu(100)", "family": "contacts to monolayer semiconductors", "design": {"channel": "SnS2", "contact": "Cu", "face": "(100)"}, "system": "monolayer SnS₂ on Cu(100)", "channel": "SnS₂", "contact": "Cu", "contact_structure": "fcc", "contact_face": "(100)", "method": "One unstrained sheet on a slab of the contact, relaxed in r²SCAN+rVV10 by our DFT code, with 0.1 eV of Gaussian smearing, from a structure that the learned potential PET-MAD had chosen and relaxed. The free sheet's HSE06 band edges, with spin–orbit shifts from r²SCAN in VASP, are placed by the electrostatic potential at the sheet's innermost atoms. The values are the cells' weighted mean.", "check_against_measurements": {"summary": "Against published spectra of 18 monolayers on clean conductors (such as those of Bruix et al.), hole barriers were 0.20 eV off (root mean square, and 0.64 at worst), and the change from one channel to another 0.13 eV off, while three monolayer transistors' electron barriers (Xing et al. and Liu et al.) were 0.16 to 0.63 eV under the calculated ones. The change from one contact to another is much less sure: in those spectra it was 0.23 eV off, no better than predicting no change (0.20), and in devices, mostly of thicker flakes that were calculated as one sheet, it was 0.34 eV off against 0.42, a gain that rests on one laboratory's series, with only 5 of 14 large calculated changes measured at half their size or more. One more measured contact gave no result, as its relaxation didn't settle. A later comparison, with one spectrum each of MoSSe, WSSe, PtTe₂, phosphorene, arsenene and PbI₂ (such as that of Sakano et al.), was worse: their hole barriers were 0.38 eV off (0.73 for phosphorene), and a change of channel 0.41 eV, against 0.73 for predicting none. Beyond those, only the dichalcogenides of Mo and W, PtSe₂, InSe and GaSe were compared. The other properties, the metallic compounds and most of the other contacts weren't.", "properties": {"electron barrier": {"bar": "missed, with an error of 0.23 eV in a change of contact in spectra, against 0.20 for predicting no change, though it met the bar in devices and, over all the spectra, for a change of channel", "least_change_taken_as_resolved": "0.45 eV"}, "hole barrier": {"bar": "missed, with an error of 0.23 eV in a change of contact in spectra, against 0.20 for predicting no change, though it met the bar in devices and, over all the spectra, for a change of channel", "least_change_taken_as_resolved": "0.45 eV"}}, "failed": {"a barrier's change between two contacts, against spectra": "an error in a change of 0.23 eV, against a bar of 0.40 and 0.20 for predicting no change, though it beat that against devices"}}, "limits": "This is an ideal, clean and static contact to an undoped sheet, unlike a metal that is evaporated straight onto one. The free sheet's edges are moved rigidly, which leaves out the contact's screening of the gap and the mixing of their states. Barriers read from transistors can be far lower. Only pure Fe, Co and Ni have spin, and no charge density wave is looked for, though a contact's free top layer can relax into one. The sheet can shift one thin slab's work function by up to about 0.3 eV.", "caution": "Some of these results are doubtful; see the notes after them.", "definitions": "The electron barrier is the sheet's conduction edge less the Fermi level, and the hole barrier the Fermi level less its valence edge. The spacing is between the two facing planes of atoms. The work of separation parts the two without letting either relax.", "free_sheet": {"structure": "1T", "lattice_A": [3.655, 3.655], "ionisation_energy_eV": 7.399, "electron_affinity_eV": 4.935}, "values": {"electron_barrier_eV": 0.757, "hole_barrier_eV": 1.707, "work_function_of_slab_underside_eV": 4.624, "vacuum_level_change_on_adding_sheet_eV": 1.188, "rigid_work_of_separation_J_per_m2": 4.199, "spacing_between_outer_planes_A": 1.681}, "cells": [{"contact_thickness": "5 planes", "contact_strains": [0.0265, -0.0123], "area_A2": 57.85, "weight": 0.5, "values": {"electron_barrier_eV": 0.755, "hole_barrier_eV": 1.709, "work_function_of_slab_underside_eV": 4.621, "vacuum_level_change_on_adding_sheet_eV": 1.189, "rigid_work_of_separation_J_per_m2": 4.257, "spacing_between_outer_planes_A": 1.683}, "largest_force_eV_per_A": 0.026, "structure_from_learned_potential": {"cell_A": [[3.655, 0.0, 0.0], [-1.828, 15.827, 0.0], [0.0, 0.0, 27.25]], "symbols": ["Sn", "S", "S", "Sn", "S", "S", "Sn", "S", "S", "Sn", "S", "S", "Sn", "S", "S", "Cu", "Cu", "Cu", "Cu", "Cu", "Cu", "Cu", "Cu", "Cu", "Cu", "Cu", "Cu", "Cu", "Cu", "Cu", "Cu", "Cu", "Cu", "Cu", "Cu", "Cu", "Cu", "Cu", "Cu", "Cu", "Cu", "Cu", "Cu", "Cu", "Cu", "Cu", "Cu", "Cu", "Cu", "Cu", "Cu", "Cu", "Cu", "Cu", "Cu", "Cu", "Cu", "Cu", "Cu", "Cu"], "positions_A": [[1.83, 6.746, 17.802], [1.83, 8.708, 19.34], [3.656, 7.709, 16.269], [3.662, 10.077, 18.089], [3.662, 11.833, 20.25], [5.484, 10.503, 15.425], [1.835, 12.792, 18.792], [1.829, 15.207, 19.598], [1.827, 14.094, 15.469], [3.658, 15.834, 17.85], [3.659, 18.222, 18.981], [5.482, 17.656, 15.57], [1.832, 19.317, 17.637], [1.829, 21.368, 19.16], [3.656, 20.54, 16.183], [1.828, 1.776, 14.139], [0.002, 0.018, 14.057], [1.829, 5.285, 14.03], [0.001, 3.558, 14.043], [1.828, 8.716, 14.066], [0.0, 7.009, 14.103], [1.827, 12.313, 14.072], [0.0, 10.539, 14.083], [-0.0, 14.081, 14.122], [0.0, 1.759, 12.287], [1.828, 0.0, 12.287], [0.0, 5.276, 12.287], [1.828, 3.517, 12.287], [0.0, 8.793, 12.287], [1.828, 7.034, 12.287], [0.0, 12.31, 12.287], [1.828, 10.552, 12.287], [1.828, 14.069, 12.287], [1.828, 1.759, 10.512], [-1.828, 15.828, 10.512], [1.828, 5.276, 10.512], [0.0, 3.517, 10.512], [1.828, 8.793, 10.512], [0.0, 7.034, 10.512], [1.828, 12.31, 10.512], [0.0, 10.552, 10.512], [0.0, 14.069, 10.512], [0.0, 1.759, 8.722], [0.0, 15.828, 8.722], [0.0, 5.276, 8.722], [1.828, 3.517, 8.722], [0.0, 8.793, 8.722], [1.828, 7.034, 8.722], [0.0, 12.31, 8.722], [1.828, 10.552, 8.722], [1.828, 14.069, 8.722], [1.828, 1.759, 7.0], [0.0, 0.0, 7.0], [1.828, 5.276, 7.0], [0.0, 3.517, 7.0], [1.828, 8.793, 7.0], [0.0, 7.034, 7.0], [1.828, 12.31, 7.0], [0.0, 10.552, 7.0], [0.0, 14.069, 7.0]]}, "structure_after_dft": {"cell_A": [[3.655, 0.0, 0.0], [-1.828, 15.827, 0.0], [0.0, 0.0, 27.25]], "symbols": ["Sn", "S", "S", "Sn", "S", "S", "Sn", "S", "S", "Sn", "S", "S", "Sn", "S", "S", "Cu", "Cu", "Cu", "Cu", "Cu", "Cu", "Cu", "Cu", "Cu", "Cu", "Cu", "Cu", "Cu", "Cu", "Cu", "Cu", "Cu", "Cu", "Cu", "Cu", "Cu", "Cu", "Cu", "Cu", "Cu", "Cu", "Cu", "Cu", "Cu", "Cu", "Cu", "Cu", "Cu", "Cu", "Cu", "Cu", "Cu", "Cu", "Cu", "Cu", "Cu", "Cu", "Cu", "Cu", "Cu"], "positions_A": [[1.829, 6.767, 17.766], [1.83, 8.732, 19.309], [3.657, 7.706, 16.23], [3.658, 10.108, 18.056], [3.658, 11.908, 20.153], [5.481, 10.481, 15.381], [1.83, 12.836, 18.658], [1.828, 15.24, 19.533], [1.826, 14.098, 15.438], [3.656, 15.853, 17.794], [3.656, 18.224, 18.942], [5.483, 17.679, 15.543], [1.829, 19.335, 17.607], [1.829, 21.382, 19.125], [3.657, 20.553, 16.176], [1.827, 1.78, 14.13], [-0.001, 0.029, 14.046], [1.827, 5.285, 14.032], [-0.0, 3.565, 14.026], [1.826, 8.69, 14.072], [-0.001, 6.994, 14.092], [1.827, 12.312, 14.06], [-0.001, 10.54, 14.069], [-0.001, 14.088, 14.108], [0.0, 1.759, 12.287], [1.828, 0.0, 12.287], [0.0, 5.276, 12.287], [1.828, 3.517, 12.287], [0.0, 8.793, 12.287], [1.828, 7.034, 12.287], [0.0, 12.31, 12.287], [1.828, 10.552, 12.287], [1.828, 14.069, 12.287], [1.828, 1.759, 10.522], [-1.828, 15.828, 10.522], [1.828, 5.276, 10.522], [0.0, 3.517, 10.522], [1.828, 8.793, 10.522], [0.0, 7.034, 10.522], [1.828, 12.31, 10.522], [0.0, 10.552, 10.522], [0.0, 14.069, 10.522], [0.0, 1.759, 8.752], [0.0, 15.828, 8.752], [0.0, 5.276, 8.752], [1.828, 3.517, 8.752], [0.0, 8.793, 8.752], [1.828, 7.034, 8.752], [0.0, 12.31, 8.752], [1.828, 10.552, 8.752], [1.828, 14.069, 8.752], [1.828, 1.759, 7.034], [0.0, 0.0, 7.034], [1.828, 5.276, 7.034], [0.0, 3.517, 7.034], [1.828, 8.793, 7.034], [0.0, 7.034, 7.034], [1.828, 12.31, 7.034], [0.0, 10.552, 7.034], [0.0, 14.069, 7.034]]}}, {"contact_thickness": "6 planes", "contact_strains": [0.0265, -0.0123], "area_A2": 57.85, "weight": 0.5, "values": {"electron_barrier_eV": 0.759, "hole_barrier_eV": 1.705, "work_function_of_slab_underside_eV": 4.628, "vacuum_level_change_on_adding_sheet_eV": 1.187, "rigid_work_of_separation_J_per_m2": 4.14, "spacing_between_outer_planes_A": 1.679}, "largest_force_eV_per_A": 0.026, "structure_from_learned_potential": {"cell_A": [[3.655, 0.0, 0.0], [-1.828, 15.827, 0.0], [0.0, 0.0, 29.035]], "symbols": ["Sn", "S", "S", "Sn", "S", "S", "Sn", "S", "S", "Sn", "S", "S", "Sn", "S", "S", "Cu", "Cu", "Cu", "Cu", "Cu", "Cu", "Cu", "Cu", "Cu", "Cu", "Cu", "Cu", "Cu", "Cu", "Cu", "Cu", "Cu", "Cu", "Cu", "Cu", "Cu", "Cu", "Cu", "Cu", "Cu", "Cu", "Cu", "Cu", "Cu", "Cu", "Cu", "Cu", "Cu", "Cu", "Cu", "Cu", "Cu", "Cu", "Cu", "Cu", "Cu", "Cu", "Cu", "Cu", "Cu", "Cu", "Cu", "Cu", "Cu", "Cu", "Cu", "Cu", "Cu", "Cu"], "positions_A": [[1.832, 6.743, 19.586], [1.832, 8.704, 21.126], [3.657, 7.707, 18.055], [3.664, 10.074, 19.876], [3.665, 11.831, 22.035], [5.484, 10.5, 17.208], [1.839, 12.789, 20.576], [1.831, 15.204, 21.38], [1.826, 14.095, 17.254], [3.661, 15.833, 19.632], [3.661, 18.22, 20.768], [5.481, 17.656, 17.356], [1.834, 19.315, 19.424], [1.831, 21.366, 20.946], [3.658, 20.536, 17.97], [1.827, 1.777, 15.926], [0.002, 0.02, 15.841], [1.828, 5.285, 15.816], [0.0, 3.559, 15.827], [1.828, 8.714, 15.851], [-0.001, 7.008, 15.888], [1.828, 12.313, 15.858], [0.001, 10.538, 15.868], [-0.0, 14.082, 15.906], [0.0, 1.759, 14.069], [1.828, 0.0, 14.069], [0.0, 5.276, 14.069], [1.828, 3.517, 14.069], [0.0, 8.793, 14.069], [1.828, 7.034, 14.069], [0.0, 12.31, 14.069], [1.828, 10.552, 14.069], [1.828, 14.069, 14.069], [1.828, 1.759, 12.296], [-1.828, 15.828, 12.296], [1.828, 5.276, 12.296], [0.0, 3.517, 12.296], [1.828, 8.793, 12.296], [0.0, 7.034, 12.296], [1.828, 12.31, 12.296], [0.0, 10.552, 12.296], [0.0, 14.069, 12.296], [0.0, 1.759, 10.519], [0.0, 15.828, 10.519], [0.0, 5.276, 10.519], [1.828, 3.517, 10.519], [0.0, 8.793, 10.519], [1.828, 7.034, 10.519], [0.0, 12.31, 10.519], [1.828, 10.552, 10.519], [1.828, 14.069, 10.519], [1.828, 1.759, 8.725], [0.0, 0.0, 8.725], [1.828, 5.276, 8.725], [0.0, 3.517, 8.725], [1.828, 8.793, 8.725], [0.0, 7.034, 8.725], [1.828, 12.31, 8.725], [0.0, 10.552, 8.725], [0.0, 14.069, 8.725], [0.0, 1.759, 7.0], [1.828, 0.0, 7.0], [0.0, 5.276, 7.0], [1.828, 3.517, 7.0], [0.0, 8.793, 7.0], [1.828, 7.034, 7.0], [0.0, 12.31, 7.0], [1.828, 10.552, 7.0], [1.828, 14.069, 7.0]]}, "structure_after_dft": {"cell_A": [[3.655, 0.0, 0.0], [-1.828, 15.827, 0.0], [0.0, 0.0, 29.035]], "symbols": ["Sn", "S", "S", "Sn", "S", "S", "Sn", "S", "S", "Sn", "S", "S", "Sn", "S", "S", "Cu", "Cu", "Cu", "Cu", "Cu", "Cu", "Cu", "Cu", "Cu", "Cu", "Cu", "Cu", "Cu", "Cu", "Cu", "Cu", "Cu", "Cu", "Cu", "Cu", "Cu", "Cu", "Cu", "Cu", "Cu", "Cu", "Cu", "Cu", "Cu", "Cu", "Cu", "Cu", "Cu", "Cu", "Cu", "Cu", "Cu", "Cu", "Cu", "Cu", "Cu", "Cu", "Cu", "Cu", "Cu", "Cu", "Cu", "Cu", "Cu", "Cu", "Cu", "Cu", "Cu", "Cu"], "positions_A": [[1.83, 6.776, 19.557], [1.83, 8.755, 21.082], [3.658, 7.706, 18.014], [3.658, 10.112, 19.812], [3.656, 11.92, 21.911], [5.483, 10.475, 17.158], [1.828, 12.848, 20.419], [1.829, 15.248, 21.303], [1.825, 14.097, 17.208], [3.656, 15.862, 19.564], [3.657, 18.23, 20.712], [5.483, 17.679, 17.32], [1.83, 19.353, 19.385], [1.83, 21.394, 20.918], [3.658, 20.561, 17.96], [1.827, 1.79, 15.914], [-0.0, 0.036, 15.824], [1.826, 5.288, 15.817], [-0.001, 3.581, 15.813], [1.828, 8.66, 15.88], [-0.0, 6.977, 15.88], [1.827, 12.306, 15.843], [-0.0, 10.53, 15.839], [-0.001, 14.088, 15.874], [0.0, 1.759, 14.071], [1.828, 0.0, 14.071], [0.0, 5.276, 14.071], [1.828, 3.517, 14.071], [0.0, 8.793, 14.071], [1.828, 7.034, 14.071], [0.0, 12.31, 14.071], [1.828, 10.552, 14.071], [1.828, 14.069, 14.071], [1.828, 1.759, 12.302], [-1.828, 15.828, 12.302], [1.828, 5.276, 12.302], [0.0, 3.517, 12.302], [1.828, 8.793, 12.302], [0.0, 7.034, 12.302], [1.828, 12.31, 12.302], [0.0, 10.552, 12.302], [0.0, 14.069, 12.302], [0.0, 1.759, 10.535], [0.0, 15.828, 10.535], [0.0, 5.276, 10.535], [1.828, 3.517, 10.535], [0.0, 8.793, 10.535], [1.828, 7.034, 10.535], [0.0, 12.31, 10.535], [1.828, 10.552, 10.535], [1.828, 14.069, 10.535], [1.828, 1.759, 8.757], [0.0, 0.0, 8.757], [1.828, 5.276, 8.757], [0.0, 3.517, 8.757], [1.828, 8.793, 8.757], [0.0, 7.034, 8.757], [1.828, 12.31, 8.757], [0.0, 10.552, 8.757], [0.0, 14.069, 8.757], [0.0, 1.759, 7.038], [1.828, 0.0, 7.038], [0.0, 5.276, 7.038], [1.828, 3.517, 7.038], [0.0, 8.793, 7.038], [1.828, 7.034, 7.038], [0.0, 12.31, 7.038], [1.828, 10.552, 7.038], [1.828, 14.069, 7.038]]}}], "notes_on_the_results": {"notes": ["in the first cell, the atoms of the sheet's lowest plane lie from 1.31 to 2.16 Å over the contact's top plane, and the barriers are means over places that differ by up to 0.66 eV", "in the second cell, the atoms of the sheet's lowest plane lie from 1.30 to 2.16 Å over the contact's top plane, and the barriers are means over places that differ by up to 0.67 eV", "a bond in the sheet has changed by over 10%, so the barriers only say where the free sheet's edges would lie"]}, "run_times": ["starting structure from the learned potential PET-MAD, 2 runs (60 to 69 atoms): 62 to 64 s each on 16 vCPUs (Intel Xeon).", "r²SCAN+rVV10 relaxation in our DFT code, 2 runs (60 to 69 atoms): 365 to 380 s each on 16 vCPUs (AMD EPYC).", "r²SCAN+rVV10 single point in our DFT code (60 atoms): 175 s on 16 vCPUs (AMD EPYC).", "r²SCAN+rVV10 single points on the whole and its two parts in our DFT code, 2 runs (60 to 69 atoms): 271 to 403 s each on 16 vCPUs (AMD EPYC).", "r²SCAN+rVV10 single point in our DFT code (69 atoms): 206 s on 60 vCPUs (Intel Xeon)."]}